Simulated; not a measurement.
{"formula": "Ti5Ga2C3", "space_group": "R-3m", "property": "surface energy and work function", "of": {"face": "(0 1 -1 2)", "termination": "Ga, with Ti at 0.64 Å, Ti at 1.13 Å, C at 1.40 Å and TiC at 2.14 Å beneath it as cut"}, "method": {"name": "r²SCAN on a slab", "program": "dft", "known_error": "In our r²SCAN tests, work functions were 0.2 eV too low on average and up to 0.7 (37 faces of 16 crystals), and five elements' mean surface energies within 21% of measurement; compounds' are untested."}, "notes": ["The surface stress is rough: in our test on one face of a metal, it went from 0.8 to 1.9 N/m with the mesh and the thickness.", "The cut isn't flat, but goes round some atoms.", "The cut breaks 32.7 Ti–Ti (2.90 to 3.07 Å), 12.3 Ti–C (2.07 to 2.20 Å), 8.2 Ga–Ga (3.07 Å) and 8.2 Ti–Ga (2.82 to 2.83 Å) bonds per nm², for the two new faces together.", "The slab is bare and stoichiometric. A learned potential (PET-OMat) chose its cut and starting positions, from which r²SCAN relaxed it. A reconstruction may have been missed, and no other thickness was tried."], "structure": {"cell": {"a": 3.074, "c": 47.414}, "sites": [["Ti", "3a", 0, 0, 0], ["Ti", "6c", 0, 0, 0.1908], ["Ti", "6c", 0, 0, 0.2835], ["Ga", "6c", 0, 0, 0.0964], ["C", "3b", 0, 0, 0.5], ["C", "6c", 0, 0, 0.3606]], "relaxed_in": "r²SCAN", "starting_structure": "a calculated one, made by putting other elements into a structure from the Materials Project or the Crystallography Open Database and relaxing it with the learned potential PET-OMat", "slab": {"atoms": 40, "thickness_A": 10.6, "surface_cell": {"a": 3.07, "b": 15.9, "gamma": 90.0}}}, "values": {"surface_energy_J_per_m2": 2.05, "work_function_eV": 3.89, "tensile_surface_stress_averaged_over_directions_N_per_m": 1.6, "outer_atoms_move_out_from_slab_middle_A": {"Ga": -0.37}}, "ground_state": {"method": "r²SCAN", "program": "dft", "energy_above_hull_meV_per_atom": 0, "magnetic_order": "none"}, "run_times": {"this_property": ["The learned potential PET-OMat, first guess at the structure, which DFT may not use (10 atoms): 10 s on 4 vCPUs (Intel Xeon).", "The learned potential PET-OMat, screening and relaxations of candidate slabs, 3 runs (at most 112 atoms): from 61 s (1 face) to 5.5 min (14 faces) on 16 vCPUs, summing to 8.5 min.", "r²SCAN relaxation in a fixed cell, 4 runs (cell with vacuum): from 9 s (10 atoms, 144 k-points, 4 steps) to 1.8 min (40 atoms, 36 k-points, 5 steps) on 16 vCPUs (AMD EPYC), summing to 3.1 min.", "r²SCAN single point, 2 runs (10 atoms, 324 k-points, cell with vacuum): 16 to 17 s each on 4 vCPUs (AMD EPYC).", "r²SCAN single point, 3 runs: from 34 s (10 atoms, 1,800 k-points) to 97 s (40 atoms, 72 k-points, cell with vacuum) on 16 vCPUs (AMD EPYC), summing to 3.2 min.", "r²SCAN single point, 2 runs (10 atoms): 36 s (1,620 k-points) and 3.8 min (1,800 k-points) on 4 vCPUs (Intel Xeon).", "Together these used 4.3 vCPU-hours.", "These runs were for 4 cuts of its faces together."]}}